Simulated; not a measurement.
{"formula": "Pm2O3", "space_group": "Ia-3", "property": "effective masses", "method": {"name": "r²SCAN without spin–orbit coupling or phonons, as the bare bands' conductivity masses, averaged over each edge's carriers at 300 K", "program": "Our DFT code and BoltzTraP2 26.3.1"}, "notes": ["The distance to the next band is the least at one k-point, among the states within 0.1 eV of the edge.", "Real 4f levels, which are left out, can lie within the gap, and then take the place of a band edge.", "Coordinates of k are in the reciprocal axes of the conventional cell.", "The remaining notes are on the crystal's structure and ground state.", "Pm is calculated as trivalent, with its 4f electrons held in the core, so their moment and levels are left out. Its PAW file is pslibrary's, regenerated with an added f projector that was set by agreement with VASP.", "The gap in r²SCAN is usually too narrow, but the 4f levels that are left out, above all Pr's and Tb's, can really lie inside a wide gap, and make the real one narrower still."], "caution": "Some of these results are doubtful; see the notes after them.", "values": {"electron_mass_mₑ": 0.56, "electron_density_of_states_mass_mₑ": 0.54, "effective_density_of_conduction_states_at_300_K_per_cm3": 1e+19, "conduction_bottom_at": "Γ", "distance_to_the_next_conduction_band_eV": 0.47, "hole_mass_mₑ": 6.0, "hole_density_of_states_mass_mₑ": 14, "effective_density_of_valence_states_at_300_K_per_cm3": 1.3e+21, "valence_top_at": "near k = (0.5, 0, 0)", "distance_to_the_next_valence_band_eV": 0.0}, "structure": {"cell": {"a": 11.032}, "sites": [["Pm", "8a", 0, 0, 0], ["Pm", "24d", 0.2811, 0, 0.25], ["O", "48e", 0.1001, 0.1407, 0.6288]], "relaxed_in": "r²SCAN", "starting_structure": "a calculated one from the Materials Project"}, "ground_state": {"method": "r²SCAN", "program": "our DFT code", "energy_above_hull_meV_per_atom": 0, "magnetic_order_without_4f_moments": "none"}, "notes_on_the_results": {"on_the_method": {"known_error": "We have no test on bands as narrow as its holes', whose masses depend strongly on the functional, and whose real carriers often hop as small polarons."}}, "run_times": {"this_property": ["Our DFT code, r²SCAN single point with band energies, 6 runs (40 atoms, 3×3×3 k-mesh): from 11 s (bands at 11 k-points) to 1.7 min (bands at 320 k-points) on 16 vCPUs (AMD EPYC), summing to 4.7 min.", "Our DFT code, r²SCAN single point with band energies (40 atoms, 3×3×3 k-mesh, bands at 1 k-point): 15 s on 4 vCPUs (AMD EPYC).", "BoltzTraP2, band interpolation and Boltzmann transport (40 atoms, 22 bands, 219 irreducible k-points): 14 s on 4 vCPUs (AMD EPYC).", "Together these used 78 vCPU-minutes."]}}